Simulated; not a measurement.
{"formula": "NbRhAs", "space_group": "Pnma", "property": "optical response and colour of a metal", "method": {"name": "r²SCAN", "program": "dft", "known_error": "In our tests on 21 metals, its reflectance near 633 nm missed the measured one by 4 percentage points in the median, but by 19 to 28 in copper, TiN and AuAl₂, and in an earlier test by 38 in VN."}, "notes": ["The spectrum is that of independent particles, without local fields or spin–orbit coupling. The free electrons' damping isn't calculated, but taken as 0.1 eV. The transitions between bands are smeared by 0.1 eV, and their lifetimes, which would smooth peaks and dips, are left out.", "A reflectance is a flat surface's at normal incidence, and the colour is that of its mirror reflection in daylight. They and ε are means over polarisations. The film is free-standing and has that mean ε, and the sunlight is AM1.5G. The sphere is far smaller than the wavelength, and a value for a range is a mean over photon energy.", "The lowest plasmon is taken as the first energy at which ε₁ rises through zero with an ε₂ under 2, or under 5 if that zero is sharp. The strongest peak of energy loss can lie far higher. Over 8 eV ε₁ often grazes zero, so the plasmon can be many eV wide, and another zero could have counted. Its energy hasn't been tested against measurement."], "structure": {"cell": {"a": 6.464, "b": 3.883, "c": 7.367}, "sites": [["Nb", "4c", 0.0306, 0.25, 0.1671], ["Rh", "4c", 0.1493, 0.25, 0.5605], ["As", "4c", 0.2653, 0.25, 0.8731]], "relaxed_in": "r²SCAN", "starting_structure": "a calculated one, made by putting other elements into a structure from the Materials Project or the Crystallography Open Database and relaxing it with the learned potential PET-OMat"}, "values": {"unscreened_plasma_energy_of_free_electrons_eV": 2.82, "least_unscreened_plasma_energy_over_polarisations_eV": 2.74, "polarisation_of_plasmon_and_onset": "none, as they are those of the mean ε", "lowest_plasmon_eV": 22.05, "interband_onset_eV": null, "reflectance_percent": {"450 nm": 51, "550 nm": 51, "633 nm": 53, "650 nm": 53}, "permittivity_at_633_nm": {"ε1": 8.4, "ε2": 26}, "interband_ε2": {"0.5 eV": 47, "0.75 eV": 31, "1 eV": 26, "1.25 eV": 26, "1.5 eV": 27, "2 eV": 26, "3 eV": 20, "5 eV": 9.8}, "colour_CIELAB": {"L*": 77, "a*": 1, "b*": 1, "C*": 1}, "sunlight_absorbed_by_an_opaque_piece_percent": 46, "daylight_through_a_10_nm_film_percent": 19, "width_of_hyperbolic_range_eV": 0.0, "absorption_of_a_small_sphere_in_water_um2_per_um3": {"400 to 700 nm": 11, "700 to 1350 nm": 4.1}, "mean_interband_ε2_from_800_to_2500_nm": 29}, "ground_state": {"method": "r²SCAN", "program": "dft", "energy_above_hull_meV_per_atom": 19, "magnetic_order": "none"}, "notes_on_the_results": {"notes": ["The free electrons' plasma energy is 2.82 eV (2.7 along a, 2.9 along b and 2.8 along c). The mean ε₁ first rises through zero at 0.67 eV, but with an ε₂ of 36 that is too damped to count as a plasmon. The lowest zero that is sharp, or has little loss, is the plasmon at 22.05 eV.", "The mean ε₂ of the transitions between bands is already over 1 at 0.3 eV, the lowest energy that is looked at, so no onset is given. A clear window, in which it stays under 1 just above the plasmon, is looked for only where the plasmon lies under 5 eV.", "At 633 nm, by axis, ε is 7.6 + 22i along a, 4.8 + 18i along b and 13 + 39i along c. Depending on the polarisation, it reflects 51% along a, 48% along b and 60% along c, a contrast of 12 points.", "The absorption of a small sphere of it in water has no strong, clear peak between 0.5 and 5 eV, but rises to 49 μm² per μm³ by 5 eV. The sphere's plasmon needs ε₁ near −3.5 and a small ε₂.", "From 2.28 eV to 6.24 eV, ε₁ is negative for one polarisation and positive for another, and that is the widest of several such stretches. But to count as hyperbolic it has to be larger in size than ε₂ in both, and no such range is 0.05 eV wide. Within that stretch it comes nearest at 3.88 eV, where ε is 0.05 + 14i along a, 3.4 + 13i along b and −3.6 + 11i along c."]}, "run_times": {"this_property": ["r²SCAN single point with independent-particle optics (12 atoms, 320 k-points, 160-point k-mesh for the optics, 189 bands, k·p interpolation between the k-points): 2.3 min on 4 vCPUs (AMD EPYC)."]}}